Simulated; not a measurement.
{"formula": "Au2ZnGa", "space_group": "C2/c", "property": "Bader charges", "method": {"name": "r²SCAN, with Bader's analysis of the density", "program": "our DFT code", "known_error": "In our tests on over 100 crystals, our DFT code's and VASP's mean charges of an element differed by 0.01 e in the median, and by about 0.3 e at most, in perchlorates, where our DFT code's match a calculation with all the electrons."}, "notes": ["A Bader charge is not an oxidation state: in a salt it's usually smaller, and in an alloy it also counts how the atoms share the space.", "Our own script averages the atoms' charges, and gives any maximum of the density on a bond between two like atoms of a non-metal or metalloid to those atoms.", "Electrons between the atoms, as in an electride, count as an atom's unless the density has a maximum there.", "The values leave out spin–orbit coupling."], "structure": {"cell": {"a": 7.241, "b": 7.392, "c": 6.443, "beta": 125.19}, "sites": [["Au", "8f", 0.2073, 0.1601, 0.2665], ["Zn", "4e", 0, 0.4698, 0.25], ["Ga", "4e", 0, 0.854, 0.25]], "relaxed_in": "r²SCAN", "starting_structure": "a calculated one from the Alexandria database"}, "values": {"mean_charges_e": {"Au": -0.63, "Zn": 0.59, "Ga": 0.67}, "mean_basin_volumes_Å3": {"Au": 22.1, "Zn": 12.6, "Ga": 13.7}}, "ground_state": {"method": "r²SCAN", "program": "our DFT code", "energy_above_hull_meV_per_atom": 73, "magnetic_order": "none"}, "run_times": {"this_property": ["Our DFT code, r²SCAN single point with Bader charges (8 atoms, 720 k-points): 27 s on 16 vCPUs (Intel Xeon)."]}}